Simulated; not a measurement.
{"formula": "CePdAl", "space_group": "P-62m", "property": "electric field gradients and quadrupole couplings", "method": {"name": "r²SCAN", "program": "our DFT code", "known_error": "In our tests on 74 crystals, none a known magnet or with a U, 83 quadrupole couplings lay typically 10% from the measured ones, but small ones can be far off, and in four salts with nearly degenerate d orbitals Fe's Mössbauer splittings were mostly 1.6 to 3 times too large."}, "notes": ["The gradients are for atoms at rest. Vzz is the tensor's principal value of largest size. A coupling is the size of eQVzz/h, for the isotope's tabulated quadrupole moment Q (Stone, IAEA, INDC(NDS)-0833, 2021). A site's number counts its element's sites in the structure's order.", "Spin–orbit coupling is left out, which can move the gradients at and beside Ce. In our tests it moved some heavy elements' by next to nothing, and Bi's in Bi₂Se₃ by over half.", "The gradients are those of the magnetic state, whose order, uneven filling of the orbitals or slight distortion can give a site a gradient or an asymmetry that the structure's symmetry forbids. Where it makes a site's atoms differ, the largest is given. An NQR line leaves out the hyperfine field of that order, which would split it.", "The remaining notes are on the crystal's structure and ground state.", "r²SCAN leaves the 4f electron of trivalent Ce at the Fermi level, which can make an insulator a metal. A partly filled 4f shell has several states in r²SCAN, and a calculation can end in one that is up to 0.1 eV per atom above the lowest.", "r²SCAN can give a metal moments that are too large, or that the real one lacks, and can choose the wrong order."], "caution": "Some of these results are doubtful; see the notes after them.", "values": {"sites": {"Ce": {"Vzz_1e21_V_per_m2": null}, "Pd1": {"Vzz_1e21_V_per_m2": -6.21, "asymmetry": 0.0, "isotope": "105Pd", "quadrupole_coupling_size_MHz": 99.1, "highest_NQR_line_MHz": 29.7}, "Pd2": {"Vzz_1e21_V_per_m2": 16.7, "asymmetry": 0.0, "isotope": "105Pd", "quadrupole_coupling_size_MHz": 267, "highest_NQR_line_MHz": 80.1}, "Al": {"Vzz_1e21_V_per_m2": -1.0, "asymmetry": 0.26, "Vzz_axis": "along c", "isotope": "27Al", "quadrupole_coupling_size_MHz": 3.55, "highest_NQR_line_MHz": 1.05}}}, "structure": {"cell": {"a": 7.194, "c": 4.233}, "sites": [["Ce", "3f", 0.4229, 0, 0], ["Pd", "1a", 0, 0, 0], ["Pd", "2d", "1/3", "2/3", 0.5], ["Al", "3g", 0.7737, 0, 0.5]], "relaxed_in": "r²SCAN", "starting_structure": "a measured one from the Crystallography Open Database"}, "ground_state": {"method": "r²SCAN", "program": "our DFT code", "energy_above_hull_meV_per_atom": 0, "magnetic_order": "ferromagnetic", "kind_of_order_is_decided_in_this_method": false}, "notes_on_the_results": {"notes": ["In 10²¹ V/m², Vzz comes out as +13.0 (asymmetry 0.48) at Ce. That isn't given as a value, since the f shell may be partly filled, and this calculation can't be relied on for which of its orbitals are filled.", "By Löwdin's projections, Al's p orbital along the axis of Vzz holds 0.80 electrons, and the two across it 0.74 each on average. These counts move charge from anions to cations, so they compare only between sites with like neighbours, and to about 0.03 electron. In our tests an imbalance of under 0.2 electron followed the gradient poorly.", "The gradient at Pd1 and Pd2 is what is left of large parts that cancel. In our repeats of gradients over 0.3 × 10²¹ V/m² that passed our other checks, our DFT code's and VASP's sizes differed by over a quarter at 3 of 36 sites of Pd and 12 of 55 of Pt.", "At Pd1 and Pd2, a coarser mesh of k-points may change the gradient by up to a quarter, or by 0.04 × 10²¹ V/m² where it is small.", "The remaining notes are on the crystal's structure and ground state.", "One structure of this formula that might lie lower, CePdAl (from the Materials Project, space group Pmmn, with 42 atoms in its primitive cell), went uncalculated, so the energy above the hull may be too low.", "The magnetic order is undecided, since the lowest states are too close to rank with confidence."]}, "run_times": {"this_property": ["Our DFT code, r²SCAN single point with electric field gradients, 2 runs (9 atoms, spin-polarised): 7.5 min (1,215 k-points) and 10 min (2,736 k-points) on 16 vCPUs (AMD EPYC).", "Our DFT code, r²SCAN single point (9 atoms, 576 k-points, spin-polarised): 14 min on 4 vCPUs (AMD EPYC).", "Together these used 5.6 vCPU-hours."]}}